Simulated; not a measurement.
{"formula": "Ba4AgN", "space_group": "P2_1/c", "property": "orbital make-up of the electronic states", "method": {"name": "r²SCAN, with Löwdin's projections of the states", "program": "our DFT code", "known_error": "In our tests on 61 crystals, our DFT code and VASP agreed within 0.05 eV on a centre and 1 point on a share nine times in ten, but another choice of orbitals often changes a share by 10 to 60% of itself, and typically moves a centre by 0.1 eV, or by 0.3 for an early metal's d and 0.7 for a metal's p."}, "notes": ["Our DFT code projects the states on free atoms' orbitals, made orthogonal by Löwdin's method, and our own script averages over energy, so counts and shares are approximate.", "A shell's centre is the mean energy of the middle 80% of its filled states, over all its element's atoms, and its marks are the means around their 10% and 90% points. Its count includes its share of the bonds, so a formally empty shell has one too.", "What a shell has below the lowest energy that is counted, as in the 2s bands of N, O and F, is left out, so its count can be short.", "Energies are from the Fermi level, and states are counted down to −12 eV, or −17 for Ba 5p. A shell may have gaps between its marks, so its centre is a mean and needn't be a level. Weight in a distant band can pull a mark far out, and the centre too.", "Densities of states are of both spins, and are converged to about 5%, except beside narrow peaks and in dips. Those at the Fermi level are averaged over about 0.1 eV, so beside a steep edge they take in its tail.", "The rest of the states lies in shells that aren't named, such as most elements' outer s, or in no orbital, as between the atoms. Most metals' empty p shells aren't projected on, so their neighbours' counts and shares take in part of that weight.", "The empty d shell of Ba is projected on for the shares, and not for the counts.", "The d shell of Ba is wide enough to take in part of the neighbours' states, so its weight at the Fermi level can be too high.", "These states are calculated without spin–orbit coupling, which would split Ba 5p."], "values": {"filled_shells": {"Ba 5p": {"electrons_per_atom": 6.0, "centre_eV": -14.32, "lower_mark_eV": -14.9, "upper_mark_eV": -13.7}, "Ag 4d": {"electrons_per_atom": 9.9, "centre_eV": -4.89, "lower_mark_eV": -5.3, "upper_mark_eV": -4.5}, "N 2p": {"electrons_per_atom": 4.7, "centre_eV": -2.3, "lower_mark_eV": -2.5, "upper_mark_eV": -1.9}}, "states_at_the_fermi_level_per_eV_per_atom": 0.54, "mean_states_per_eV_per_atom_in_ranges_from_the_fermi_level": {"−1.5 to 0 eV": 0.44, "−0.3 to 0 eV": 0.75, "0 to 0.3 eV": 0.67, "0 to 1.5 eV": 1.09}, "shares_at_the_fermi_level_percent": {"Ba 5d": 70, "N 2p": 3, "the rest": 27}, "states_at_the_fermi_level_per_eV_per_atom_of_its_element": {"Ba 5d": 0.57, "Ag 4d": 0.014, "N 2p": 0.1}}, "structure": {"cell": {"a": 6.821, "b": 11.957, "c": 14.016, "beta": 113.93}, "sites": [["Ba", "4e", -0.0186, 0.243, 0.4188], ["Ba", "4e", 0.261, 0.5756, 0.8588], ["Ba", "4e", 0.2702, 0.5887, 0.3736], ["Ba", "4e", 0.3134, 0.2406, 0.7485], ["Ag", "4e", 0.1989, 0.016, 0.0922], ["N", "4e", 0.0632, 0.7447, 0.7673]], "relaxed_in": "r²SCAN", "starting_structure": "a calculated one from the Alexandria database"}, "ground_state": {"method": "r²SCAN", "program": "our DFT code", "energy_above_hull_meV_per_atom": 44, "magnetic_order": "none"}, "notes_on_the_results": {"notes": ["Within 1.5 eV of the Fermi level the density of states, per eV and atom and averaged over about 0.1 eV, is highest (1.68) at +1.20 eV. Within 1.5 eV of the Fermi level it is lowest (0.011) at the lower end of that range."]}, "run_times": {"this_property": ["Our DFT code, r²SCAN single point with density of states, 2 runs (24 atoms, 54 k-points, 300-point k-mesh for the density of states): 4.5 to 8.0 min each on 16 vCPUs (Intel Xeon).", "Of these, the runs added for the analysis of the shells (methods run: r²SCAN) used 71 vCPU-minutes.", "Of these, the runs added for the analysis of the Fermi level (methods run: r²SCAN) used 2.1 vCPU-hours.", "A calculation may also rest on runs that weren't added for it."]}}